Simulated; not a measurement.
{"formula": "Y6SnSe4", "space_group": "Cmcm", "property": "relaxed structure and formation energy", "method": {"name": "r²SCAN+rVV10", "program": "dft", "known_error": "On compounds with a large volume per atom in our tests, it missed measured formation enthalpies by 0.06 eV per atom and volumes by 1.7% on average. Its competing phases and elements may have used any of our builds. Put on one zero, their energies agreed within 0.13 meV per atom in nine of ten, but about one magnetic run in fifty ended in another state."}, "notes": ["A learned potential took the relaxation's first steps, and DFT finished it. No distortion of lower symmetry was looked for, except any that an order of spins or orbitals brings, so the crystal may be unstable against one.", "The values with spin–orbit coupling rest on a further run, with no atom moved and the spins started along c. All the others leave it out.", "The hull is built from a list of measured and predicted phases of these elements, in the same method. Most of those were relaxed by a learned potential and then loosely by DFT, which in a few left the potential's cell as it was.", "In our tests the cohesive energies of 22 transition metals missed by 0.4 eV per atom on average, and a compound carries its elements' errors in proportion.", "The states at the Fermi level are averaged over about 0.1 eV.", "A label such as Y1 counts that element's sites, in the structure's order.", "The formation energy is relative to hcp Y (ferromagnetic in r²SCAN+rVV10, unlike the real metal; the moments lower that metal by about 40 meV per Y atom), grey Sn and trigonal Se.", "Our list of phases has no other structure of this formula, so none was compared."], "caution": "Some of these results are doubtful; see the notes after them.", "structure": {"cell": {"a": 4.124, "b": 13.2, "c": 20.532}, "sites": [["Y", "4a", 0, 0, 0], ["Y", "4c", 0, 0.1614, 0.25], ["Y", "8f", 0, 0.2667, 0.5959], ["Y", "8f", 0, 0.4516, 0.1639], ["Sn", "4c", 0, 0.8322, 0.25], ["Se", "8f", 0, 0.0894, 0.1229], ["Se", "8f", 0, 0.3588, 0.0369]], "relaxed_in": "r²SCAN+rVV10", "before_relaxation": {"source": "a calculated one from the Alexandria database", "space_group": "Cmcm", "cell": {"a": 4.153, "b": 13.259, "c": 20.681}, "sites": [["Y", "4a", 0, 0, 0], ["Y", "4c", 0, 0.162, 0.25], ["Y", "8f", 0, 0.2677, 0.5961], ["Y", "8f", 0, 0.4512, 0.1638], ["Sn", "4c", 0, 0.833, 0.25], ["Se", "8f", 0, 0.0888, 0.1234], ["Se", "8f", 0, 0.3583, 0.037]]}}, "values": {"formation_energy_eV_per_atom": -1.694, "energy_above_hull_meV_per_atom": 8, "cohesive_energy_eV_per_atom": 5.36, "band_gap_eV": 0.0, "states_at_fermi_level_per_eV_per_atom": 0.58, "unenhanced_sommerfeld_coefficient_mJ_per_K2_per_mol_of_atoms": 1.36, "density_g_per_cm3": 5.75, "volume_Å3_per_atom": 25.4, "magnetic_order": "ferromagnetic", "kind_of_order_is_decided_in_this_method": false, "net_moment_μB_per_formula_unit": 0.91, "formation_energy_with_spin_orbit_eV_per_atom": -1.693, "band_gap_with_spin_orbit_eV": 0.0, "states_at_fermi_level_with_spin_orbit_per_eV_per_atom": 0.58, "dimensions_of_bonding": 3, "is_polar": false, "nearest_neighbours_Å": {"Y–Se": 2.78, "Y–Sn": 3.06}, "neighbours": {"Y1": "6 Se (2 at 2.79 and 4 at 2.88 Å) [YSe₆ octahedron]", "Y2": "2 Se at 2.78 Å (140° apart) and 2 Sn at 3.06 Å", "Y3": "5 Se (2 at 2.86, 2 at 2.91 and 1 at 2.99 Å) and 1 Sn at 3.42 Å", "Y4": "3 Se at 2.88 Å, 2 Sn at 3.14 Å and 1 Y at 3.53 Å", "Sn": "8 Y (2 at 3.06, 4 at 3.14 and 2 at 3.42 Å)", "Se1": "6 Y at 2.78 to 2.88 Å", "Se2": "6 Y (3 at 2.88, 2 at 2.91 and 1 at 2.99 Å)"}, "lowest_mixture_of_other_formulas": [{"formula": "YSe", "space_group": "Fm-3m", "share_of_atoms": 0.727, "formation_energy_eV_per_atom": -2.041, "structure_is_from": "the Materials Project"}, {"formula": "Y5Sn3", "space_group": "P6_3/mcm", "share_of_atoms": 0.242, "formation_energy_eV_per_atom": -0.895, "structure_is_from": "the Materials Project"}, {"formula": "Y", "share_of_atoms": 0.03}], "energy_above_that_mixture_meV_per_atom": 8}, "notes_on_the_results": {"notes": ["Through its 2 to 6 Se, each Y shares edges with 0 to 12 Y, and corners with 6 to 10 Y (Y–Se–Y 82 to 179°). That count leaves out Sn.", "The magnetic order is undecided, since the lowest states are too close to rank with confidence. DFT often gives a metal weak moments that the real one lacks, so this one's may not be real."]}, "run_times": {"relaxation_and_ground_state": ["The learned potential PET-MAD, first guess at the structure, which DFT may not use (22 atoms): 12 s on 4 vCPUs (Intel Xeon).", "r²SCAN+rVV10 single point, 15 runs: from 15 s (22 atoms, 54 k-points, light settings) to 4.5 min (44 atoms, 48 k-points, spin-polarised, light settings) on 16 vCPUs, summing to 14 min.", "r²SCAN+rVV10 relaxation, 2 runs (22 atoms, 96 k-points, 6 steps): 30 s and 2.0 min (spin-polarised) on 16 vCPUs.", "r²SCAN+rVV10 single point with band energies (22 atoms, 160 k-points, bands at 90 k-points, spin-polarised): 82 s on 16 vCPUs (AMD EPYC).", "r²SCAN+rVV10 single point with density of states (22 atoms, 54 k-points, 432-point k-mesh for the density of states, spin-polarised): 53 s on 16 vCPUs (AMD EPYC).", "r²SCAN+rVV10+SOC single point with density of states (22 atoms, 54 k-points, 432-point k-mesh for the density of states): 3.1 min on 16 vCPUs (AMD EPYC).", "Together these used 5.7 vCPU-hours."]}}